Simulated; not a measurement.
{"formula": "Bi4Ta2O11", "space_group": "P-1", "property": "point defect", "of": {"defect": "W on Ta's site", "site": ["Ta", "2i", 0.4105, 0.2024, 0.6906]}, "method": {"name": "HSE06 supercell at one k-point, with the atoms held where r²SCAN left them after a search in PBEsol, and corrected for its size", "program": "VASP 6.6.1, with our DFT code for the band gap and the permittivities, and pydefect 0.10.1 for the correction", "known_error": "Twenty donors' levels were 0.13 eV from measured ones on average, but the eight deeper than 0.1 eV were 0.3 off and the worst 1.2."}, "notes": ["Where W has a partly filled d or f shell, its levels are less sure, since its structures and spins are r²SCAN's, and a hybrid too can misplace such a shell.", "Each charge's spin was chosen in PBEsol, at a k-point that splits degenerate levels, so a higher one may be the true one. Only the nearest neighbours are listed, so longer bonds may be left out.", "In such a compound of Bi and Ta, HSE06's gap may be too wide as well as too narrow, and the levels' depths err with it.", "The remaining notes are on the crystal's structure and ground state.", "With spin–orbit coupling a gap in r²SCAN is usually too narrow, so it needn't be nearer the real one than the gap without."], "caution": "Some of these results are doubtful; see the notes after them.", "structure": {"cell": {"a": 6.613, "b": 7.668, "c": 9.942, "alpha": 79.01, "beta": 89.57, "gamma": 89.87}, "sites": [["Bi", "2i", 0.0679, 0.0488, 0.3169], ["Bi", "2i", 0.1096, 0.5459, 0.3317], ["Bi", "2i", 0.2491, 0.8732, 0.023], ["Bi", "2i", 0.2644, 0.3749, 0.0196], ["Ta", "2i", 0.4105, 0.2024, 0.6906], ["Ta", "2i", 0.4155, 0.703, 0.6865], ["O", "2i", 0.0408, 0.0875, 0.1049], ["O", "2i", 0.0947, 0.6131, 0.118], ["O", "2i", 0.1316, 0.2576, 0.651], ["O", "2i", 0.1315, 0.6565, 0.673], ["O", "2i", 0.2832, 0.2691, 0.2623], ["O", "2i", 0.2862, 0.8542, 0.2629], ["O", "2i", 0.3428, 0.9464, 0.713], ["O", "2i", 0.3884, 0.1754, 0.8947], ["O", "2i", 0.4123, 0.6335, 0.9014], ["O", "2i", 0.4821, 0.4537, 0.685], ["O", "2i", 0.4941, 0.7823, 0.4998]], "relaxed_in": "r²SCAN", "starting_structure": "a calculated one from the Materials Project"}, "values": {"host_band_gap_eV": 4.06, "stable_charges": null, "transition_levels": [{"charges": "+1/0", "above_valence_band_eV": 2.96, "below_conduction_band_eV": 1.1}, {"charges": "0/-1", "above_valence_band_eV": 3.33, "below_conduction_band_eV": 0.73}, {"charges": "-1/-3", "above_valence_band_eV": null, "below_conduction_band_eV": null}]}, "ground_state": {"method": "r²SCAN", "program": "our DFT code", "energy_above_hull_meV_per_atom": 0, "magnetic_order": "none"}, "notes_on_the_results": {"notes": ["Charges from +1 to −3 were calculated, in a supercell of 68 atoms whose images lie 10.1 Å apart. There, at one mean-value k-point, away from Γ, VASP relaxed 20 defect structures with PBEsol, and then, with r²SCAN, the best at each charge that the defect held. A relaxation stops, often at its first step in the second functional, once it is predicted to gain under 4 meV more in the first or 8 meV in the second, and that gain is counted. One that runs out of steps may have up to 50 meV left. The size correction (after Kumagai and Oba) uses a static permittivity of 33 to 89 by axis. Of two sites it is on the one that is lowest at a charge of +1, by 0.00 eV in PBEsol. Its other charges were started only there, and on another site its levels may differ.", "VASP then ran HSE06 on five of the defect's structures and on the perfect cell, with the atoms held. Those are the states that were stable in r²SCAN or might become so, and the hybrid hasn't tested any other charge. The valence-band top is the perfect cell's highest level, moved by r²SCAN's step from its k-point to the true top, and the gap of 4.1 eV is HSE06's by our DFT code. These values leave out spin–orbit coupling, which narrows the ground state's gap by 0.38 eV.", "The study in r²SCAN has these doubts. At a charge of −3, but for the move of the conduction-band bottom to HSE06's, electrons are bound hardly more deeply than in the perfect crystal, if at all, and may lie on the host. So that charge isn't counted. Whether a charge more negative than −1 is stable isn't known, since that turns on an energy that this method can't give. The hybrid ran only on its structures, so a level beside a charge of −3 isn't settled here either.", "As the Fermi level rises through the gap, the defect's charge seems to go from +1 to 0, then −1, then −3. (+1/0) lies 2.96 eV above the valence-band top and 1.10 eV below the conduction-band bottom. (0/−1) lies 3.33 eV above the valence-band top and 0.73 eV below the conduction-band bottom. (−1/−3) isn't settled, and came out 3.47 eV above the valence-band top and 0.58 eV below the conduction-band bottom. It takes more than one electron at once, but there the charge −2 lies 0.03 eV higher, so near that a negative U isn't shown.", "Counting from the valence-band top, the study from r²SCAN's energies, in the same gap, has (+1/0) at 3.04 eV; (0/−1) at 3.32 eV; (−1/−3) at 3.43 eV. Not all of that study's levels are settled.", "At a charge of +1, it has 6 O at 1.85 to 2.04 Å, where Ta had 6 O at 1.92 to 2.09 Å. At a charge of 0, with one unpaired electron and 76% of the atoms' spin on one W, it has 6 O at 1.83 to 2.05 Å, where Ta had 6 O at 1.92 to 2.09 Å. At a charge of −1, with two unpaired electrons and 76% of the atoms' spin on one W, it has 6 O at 1.95 to 2.10 Å, where Ta had 6 O at 1.92 to 2.09 Å. At a charge of −3, with two unpaired electrons and 72% of the atoms' spin on one W, it has 6 O at 1.95 to 2.05 Å, where Ta had 6 O at 1.92 to 2.09 Å.", "The remaining notes are on the crystal's structure and ground state.", "The ground state's band edges weren't searched for again with spin–orbit coupling, so its gap with that may be too wide.", "Without spin–orbit coupling, a wide gap in r²SCAN of an oxide of Bi is typically within about 10% of the measured edge of absorption."]}, "run_times": {"this_property": ["Our DFT code, r²SCAN single point (34 atoms, 18 k-points): 9 s on 16 vCPUs (AMD EPYC).", "Our DFT code, HSE06 single point with band energies (34 atoms, 18 k-points, bands at 2 k-points): 4.4 min on 16 vCPUs (AMD EPYC).", "Our DFT code, r²SCAN single point with band energies (34 atoms, 48 k-points, bands at 4 k-points): 16 s on 16 vCPUs (AMD EPYC).", "Our DFT code, r²SCAN DFPT Γ-point phonons, permittivity and Born charges with their ground state (34 atoms, 18 k-points, further k-points of its own for the field's response): 2.5 min on 16 vCPUs (AMD EPYC).", "pydefect, finite-size charge corrections, 26 runs: 2 to 3 s each on 4 vCPUs, summing to 63 s.", "Its runs, timed or not, include those on the perfect crystal, and the semilocal search for the defect's structures."]}}